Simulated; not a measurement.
{"formula": "SiC", "space_group": "R3m", "property": "Seebeck coefficient against doping and temperature", "of": {"carriers": "electrons"}, "method": {"name": "Boltzmann equation at a constant relaxation time, on r²SCAN's bands with spin–orbit coupling", "program": "Our DFT code and BoltzTraP2 26.3.1", "known_error": "In our only tests with gaps over 1 eV in r²SCAN, on three oxides and TiCoSb, whose gaps reach 2.2 eV, it fell short of all 14 measured coefficients, typically by a third. Our checks add no k-points between the lines that a note describes, so a value can occasionally be off by several times what they show, above all where many bands cross near an edge, as in a supercell."}, "notes": ["Each mass is that of one parabolic band with as many electrons and the same conductivity or Seebeck coefficient.", "While one sign of carrier conducts, the coefficient depends on how the relaxation time changes with energy, and not on its length. The second set of values has scattering in proportion to the density of states, which in doped crystals missed measurements by more, nearly always falling short, and sometimes had the wrong sign.", "The highest power factor is sought among the dopings of 10¹⁷ to 10²¹ per cm³ that give the coefficient the carriers' own sign, and leave the Fermi level within 0.5 eV of the gap.", "Doping only moves the Fermi level in the static crystal's bands, which is crude at 10²¹ per cm³. Phonon drag and polarons are left out, and whether the crystal can be so doped or so heated isn't calculated.", "The remaining notes are on the crystal's structure and ground state.", "The gap in r²SCAN is typically 20 to 30% too narrow, by our tests."], "caution": "Some of these results are doubtful; see the notes after them.", "structure": {"cell": {"a": 3.079, "c": 52.864}, "sites": [["Si", "3a", 0, 0, 0], ["Si", "3a", 0, 0, 0.0953], ["Si", "3a", 0, 0, 0.2381], ["Si", "3a", 0, 0, 0.381], ["Si", "3a", 0, 0, 0.5238], ["Si", "3a", 0, 0, 0.6191], ["Si", "3a", 0, 0, 0.8095], ["C", "3a", 0, 0, 0.0357], ["C", "3a", 0, 0, 0.131], ["C", "3a", 0, 0, 0.2739], ["C", "3a", 0, 0, 0.4168], ["C", "3a", 0, 0, 0.5595], ["C", "3a", 0, 0, 0.6548], ["C", "3a", 0, 0, 0.8453]], "relaxed_in": "r²SCAN", "starting_structure": "a calculated one from the Materials Project"}, "values": {"net_doping_per_cm3": [1e+18, 1e+19, 1e+20, 1e+21], "seebeck_coefficient_microvolt_per_K": {"300 K": [-534, -336, -140, -36], "600 K": [-596, -398, -201, -64], "900 K": [-640, -441, -245, -89]}, "seebeck_coefficient_with_scattering_by_density_of_states_microvolt_per_K": {"300 K": [-528, -331, -138, -6], "600 K": [-586, -388, -190, -25], "900 K": [-617, -418, -219, -49]}, "seebeck_coefficient_by_axis_microvolt_per_K": {"a": {"300 K": [-534, -336, -141, -36], "600 K": [-597, -398, -202, -64], "900 K": [-640, -441, -245, -89]}, "c": {"300 K": [-502, -306, -121, -33], "600 K": [-577, -380, -187, -64], "900 K": [-627, -429, -236, -96]}}, "conductivity_over_relaxation_time_1e18_per_ohm_m_s": {"300 K": [0.057, 0.57, 5.6, 50], "600 K": [0.055, 0.55, 5.5, 50], "900 K": [0.054, 0.54, 5.3, 50]}, "conductivity_over_relaxation_time_by_axis_1e18_per_ohm_m_s": {"a": {"300 K": [0.084, 0.84, 8.3, 75], "600 K": [0.082, 0.82, 8.1, 75], "900 K": [0.08, 0.8, 7.9, 74]}, "c": {"300 K": [0.0021, 0.021, 0.17, 1.3], "600 K": [0.0017, 0.017, 0.16, 1.3], "900 K": [0.0015, 0.015, 0.15, 1.3]}}, "fermi_level_above_the_conduction_band_bottom_eV": {"300 K": [-0.1, -0.04, 0.04, 0.32], "600 K": [-0.25, -0.13, 0.01, 0.31], "900 K": [-0.41, -0.23, -0.04, 0.3]}, "conductivity_mass_in_electron_masses": {"300 K": [0.5, 0.5, 0.5, 0.56], "600 K": [0.51, 0.51, 0.51, 0.56], "900 K": [0.52, 0.52, 0.53, 0.57]}, "seebeck_mass_in_electron_masses": {"300 K": [1.4, 1.4, 1.2, 1.2], "600 K": [1.1, 1.1, 1.0, 1.1], "900 K": [1.0, 1.0, 1.0, 1.0]}, "highest_power_factor_over_relaxation_time_1e10_W_per_m_K2_s": {"300 K": 11, "600 K": 23, "900 K": 40}, "doping_at_that_power_factor_per_cm3": {"300 K": 7e+19, "600 K": 2e+20, "900 K": 8e+20}, "seebeck_coefficient_at_that_power_factor_microvolt_per_K": {"300 K": -169, "600 K": -163, "900 K": -100}, "gap_of_these_bands_eV": 2.21}, "ground_state": {"method": "r²SCAN", "program": "our DFT code", "energy_above_hull_meV_per_atom": 0, "magnetic_order": "none"}, "notes_on_the_results": {"notes": ["The bands have a gap of 2.21 eV, against a gap of 2.21 eV without spin–orbit coupling.", "The sums count the calculated bands' states within 1.2 eV of the band edges, with BoltzTraP2's limit on the Fermi function's argument (fd._FD_XMAX) set to 60. For the second set, our script finds the mean squared velocity at each energy in bins of 0.005 meV, on up to eight randomly shifted k-meshes.", "BoltzTraP2 interpolated the bands from 1,378 k-points that symmetry leaves distinct, and misses further points near the edges by about 1 meV. The crystal's lattice planes lie up to 17.6 Å apart, so each k-point near a band edge was put on a line of 16 across the zone, at right angles to those planes. As a check, the sums were repeated with lines of half as many, and with a Fourier series that is smoother from one line to the next, each time with other random shifts. That changes the given tables of Seebeck coefficients and conductivities by 1% or less, with a coefficient's size taken as at least 86 μV/K and at most 500.", "The values without an axis are for grains of all orientations side by side. It can conduct under 5% as well along c as it does at best, so the coefficient there is of little use.", "The remaining notes are on the crystal's structure and ground state.", "Another structure of this formula is level with the crystal within the error of its estimate. The estimate rests on a stored DFT result in VASP's r²SCAN, shifted by a fit to the scale of our DFT code's r²SCAN. Only the shift depends on a structure that a learned potential relaxed."]}, "run_times": {"this_property": ["Our DFT code, r²SCAN+SOC single point with band energies, 8 runs (14 atoms, 64 k-points): from 13 s (bands at 40 k-points) to 84 s (bands at 230 k-points) on 16 vCPUs, summing to 6.0 min.", "BoltzTraP2, band interpolation and Boltzmann transport, 3 runs (14 atoms, 36 bands): from 82 s (706 irreducible k-points) to 3.5 min (1,378 irreducible k-points) on 4 vCPUs (AMD EPYC), summing to 7.9 min.", "Together these used 2.1 vCPU-hours."]}}